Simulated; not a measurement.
{"formula": "La2Cu3AuSn4", "space_group": "P-4m2", "property": "optical response and colour of a metal", "method": {"name": "r²SCAN", "program": "dft", "known_error": "In our tests on 21 metals, its reflectance near 633 nm missed the measured one by 4 percentage points in the median, but by 19 to 28 in copper, TiN and AuAl₂, and in an earlier test by 38 in VN."}, "notes": ["The spectrum is that of independent particles, without local fields or spin–orbit coupling. The free electrons' damping isn't calculated, but taken as 0.1 eV. The transitions between bands are smeared by 0.1 eV, and their lifetimes, which would smooth peaks and dips, are left out.", "A reflectance is a flat surface's at normal incidence, and the colour is that of its mirror reflection in daylight. They and ε are means over polarisations. The film is free-standing and has that mean ε, and the sunlight is AM1.5G. The sphere is far smaller than the wavelength, and a value for a range is a mean over photon energy.", "r²SCAN puts the filled d bands of Cu too high, so any transitions from them begin too low, in a true metal by some tenths of an eV. r²SCAN misplaces the f levels of La, so the transitions from or to them are unreliable.", "The lowest plasmon is taken as the first energy at which ε₁ rises through zero with an ε₂ under 2, or under 5 if that zero is sharp. The strongest peak of energy loss can lie far higher. Over 8 eV ε₁ often grazes zero, so the plasmon can be many eV wide, and another zero could have counted. Its energy hasn't been tested against measurement."], "structure": {"cell": {"a": 4.556, "c": 10.686}, "sites": [["La", "2g", 0, 0.5, 0.2448], ["Cu", "1a", 0, 0, 0], ["Cu", "2g", 0, 0.5, 0.6276], ["Au", "1b", 0.5, 0.5, 0], ["Sn", "1c", 0.5, 0.5, 0.5], ["Sn", "1d", 0, 0, 0.5], ["Sn", "2g", 0, 0.5, 0.8648]], "relaxed_in": "r²SCAN", "starting_structure": "a calculated one from the Alexandria database"}, "values": {"unscreened_plasma_energy_of_free_electrons_eV": 4.16, "least_unscreened_plasma_energy_over_polarisations_eV": 3.65, "polarisation_of_plasmon_and_onset": "across c", "lowest_plasmon_eV": 12.92, "interband_onset_eV": null, "reflectance_percent": {"450 nm": 53, "550 nm": 55, "633 nm": 55, "650 nm": 55}, "permittivity_at_633_nm": {"ε1": -0.9, "ε2": 20}, "interband_ε2": {"0.5 eV": 70, "0.75 eV": 32, "1 eV": 21, "1.25 eV": 20, "1.5 eV": 18, "2 eV": 20, "3 eV": 13, "5 eV": 7.5}, "plasmonic_quality_−ε1/ε2_at_633_nm": 0.04, "colour_CIELAB": {"L*": 79, "a*": -1, "b*": 2, "C*": 2}, "sunlight_absorbed_by_an_opaque_piece_percent": 41, "daylight_through_a_10_nm_film_percent": 24, "width_of_hyperbolic_range_eV": 0.0, "absorption_of_a_small_sphere_in_water_um2_per_um3": {"400 to 700 nm": 16, "700 to 1350 nm": 6.5}, "mean_interband_ε2_from_800_to_2500_nm": 27}, "ground_state": {"method": "r²SCAN", "program": "dft", "energy_above_hull_meV_per_atom": 5, "magnetic_order": "none"}, "notes_on_the_results": {"notes": ["The free electrons' plasma energy is 4.16 eV (4.4 across c and 3.6 along c). The plasmon is given for light polarised across c, where the crystal conducts best. That polarisation's ε₁ first rises through zero at 1.47 eV, but with an ε₂ of 20 that is too damped to count as a plasmon. The lowest zero that is sharp, or has little loss, is the plasmon at 12.92 eV.", "For light polarised across c, the ε₂ of the transitions between bands is already over 1 at 0.3 eV, the lowest energy that is looked at, so no onset is given. A clear window, in which it stays under 1 just above the plasmon, is looked for only where the plasmon lies under 5 eV.", "At 633 nm, by axis, ε is −2.3 + 22i across c and 1.9 + 17i along c. Depending on the polarisation, it reflects 57% across c and 49% along c, a contrast of 8 points.", "The absorption of a small sphere of it in water has no strong, clear peak between 0.5 and 5 eV, but rises to 72 μm² per μm³ by 5 eV. The sphere's plasmon needs ε₁ near −3.5 and a small ε₂.", "From 1.74 eV to 3.02 eV, ε₁ is negative for one polarisation and positive for another, and that is the widest of several such stretches. But to count as hyperbolic it has to be larger in size than ε₂ in both, and no such range is 0.05 eV wide. Within that stretch it comes nearest at 2.32 eV, where ε is −5.0 + 18i across c and 1.9 + 15i along c."]}, "run_times": {"this_property": ["r²SCAN single point with independent-particle optics (10 atoms, 256 k-points, 128-point k-mesh for the optics, 165 bands, k·p interpolation between the k-points): 2.6 min on 4 vCPUs (AMD EPYC)."]}}